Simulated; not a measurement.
{"formula": "Rh2TeO6", "space_group": "P4_2/mnm", "property": "phonon spectrum", "method": {"name": "harmonic phonons by finite displacements in r²SCAN", "program": "Our DFT code for the forces and phonopy 4.13 for the interpolation, with our own scripts for the force constants and sums", "known_error": "In our tests of r²SCAN, 11 of 136 crystals with a measured structure had an imaginary mode, and in 7 crystals whose lowest mode was at 20i to 73i cm⁻¹, VASP's lay within 9 cm⁻¹ of it."}, "notes": ["The force constants are from frozen waves at 8 distinct wavevectors, on a superlattice that is at least 12 Å across.", "The zone's boundary is listed only where a wave doubles the cell.", "In a metal an imaginary mode can depend on the functional: in our test on a compound without moments, one of about 70i cm⁻¹ in r²SCAN was a real 75 in PBEsol.", "The k-points can move a metal's low modes far: in our tests a denser mesh raised one by half in one metal, and made a large imaginary one real in another.", "The dispersion's lines are in the reciprocal axes of the conventional cell, and run from Γ up to the wave that doubles the primitive cell. A point with * is interpolated, which is least sure for the lowest branches, and can make a real mode imaginary. Without the LO–TO splitting, its longitudinal modes may be too low at ζ = 0, and any interpolated point is less sure.", "A negative frequency is an imaginary one.", "The values leave out spin–orbit coupling.", "The remaining notes are on the crystal's structure and ground state.", "The ground state's two gaps alone don't show whether spin–orbit coupling has inverted the bands."], "caution": "Some of these results are doubtful; see the notes after them.", "structure": {"cell": {"a": 4.585, "c": 9.327}, "sites": [["Rh", "4e", 0, 0, 0.3331], ["Te", "2a", 0, 0, 0], ["O", "4f", 0.3017, 0.3017, 0], ["O", "8j", 0.3094, 0.3094, 0.3373]], "relaxed_in": "r²SCAN", "starting_structure": "a calculated one from the Materials Project"}, "values": {"has_imaginary_modes": true, "most_imaginary_frequency_cm-1": -124, "most_imaginary_at": "Γ", "highest_frequency_cm-1": 772, "optical_frequencies_at_gamma_cm-1": [-124, 129, 129, 136, 167, 167, 168, 168, 172, 203, 215, 215, 224, 224, 239, 266, 266, 275, 276, 276, 276, 297, 301, 313, 313, 315, 318, 525, 525, 536, 536, 555, 560, 572, 575, 580, 580, 625, 625, 630, 630, 630, 631, 645, 645, 650, 671, 757, 766, 768, 771], "frequencies_at_zone_boundary_cm-1": {"Z": [-60, -60, 67, 67, 72, 72, 147, 147, 166, 166, 214, 214, 215, 215, 220, 220, 223, 223, 223, 223, 245, 245, 299, 299, 299, 299, 309, 309, 342, 342, 534, 534, 535, 535, 556, 556, 573, 573, 575, 575, 614, 614, 638, 638, 638, 638, 646, 646, 656, 656, 761, 761, 771, 771], "X": [102, 102, 130, 130, 135, 135, 168, 168, 182, 182, 195, 195, 204, 204, 211, 211, 228, 228, 233, 233, 250, 250, 259, 259, 300, 300, 318, 318, 328, 328, 528, 528, 534, 534, 564, 564, 576, 576, 597, 597, 628, 628, 638, 638, 653, 653, 685, 685, 705, 705, 734, 734, 740, 740], "R": [108, 108, 111, 111, 152, 152, 168, 168, 194, 194, 201, 201, 204, 204, 216, 216, 226, 226, 234, 234, 240, 240, 250, 250, 290, 290, 293, 293, 357, 357, 523, 523, 538, 538, 572, 572, 575, 575, 591, 591, 623, 623, 638, 638, 656, 656, 693, 693, 697, 697, 732, 732, 742, 742], "M": [116, 116, 140, 140, 144, 144, 146, 146, 170, 170, 172, 172, 174, 174, 202, 202, 212, 212, 229, 229, 283, 283, 295, 295, 301, 301, 303, 303, 329, 329, 521, 521, 546, 546, 563, 563, 564, 564, 588, 588, 620, 620, 632, 632, 633, 633, 644, 644, 677, 677, 765, 765, 768, 768], "A": [128, 128, 135, 135, 140, 140, 142, 142, 170, 170, 190, 190, 202, 202, 208, 208, 218, 218, 221, 221, 237, 237, 246, 246, 316, 316, 324, 324, 347, 347, 531, 531, 538, 538, 560, 560, 565, 565, 587, 587, 614, 614, 630, 630, 639, 639, 643, 643, 678, 678, 765, 765, 769, 769]}, "dispersion_cm-1": {"(ζ, 0, 0)": {"ζ = 0": [-124, 0, 0, 0, 129, 129, 136, 167, 167, 168, 168, 172, 203, 215, 215, 224, 224, 239, 266, 266, 275, 276, 276, 276, 297, 301, 313, 313, 315, 318, 525, 525, 536, 536, 555, 560, 572, 575, 580, 580, 625, 625, 630, 630, 630, 631, 645, 645, 650, 671, 757, 766, 768, 771], "ζ = 1/4*": [-85, 70, 96, 113, 120, 138, 150, 167, 170, 175, 179, 186, 199, 207, 216, 227, 228, 237, 242, 253, 261, 262, 268, 290, 294, 296, 300, 316, 325, 331, 524, 534, 537, 537, 553, 556, 571, 575, 594, 594, 627, 632, 632, 632, 639, 648, 660, 661, 670, 672, 750, 756, 758, 760], "ζ = 1/2": [102, 102, 130, 130, 135, 135, 168, 168, 182, 182, 195, 195, 204, 204, 211, 211, 228, 228, 233, 233, 250, 250, 259, 259, 300, 300, 318, 318, 328, 328, 528, 528, 534, 534, 564, 564, 576, 576, 597, 597, 628, 628, 638, 638, 653, 653, 685, 685, 705, 705, 734, 734, 740, 740]}, "(ζ, ζ, 0)": {"ζ = 0": [-124, 0, 0, 0, 129, 129, 136, 167, 167, 168, 168, 172, 203, 215, 215, 224, 224, 239, 266, 266, 275, 276, 276, 276, 297, 301, 313, 313, 315, 318, 525, 525, 536, 536, 555, 560, 572, 575, 580, 580, 625, 625, 630, 630, 630, 631, 645, 645, 650, 671, 757, 766, 768, 771], "ζ = 1/4": [-48, 74, 96, 128, 143, 147, 160, 170, 172, 177, 178, 190, 197, 199, 202, 222, 224, 225, 237, 245, 250, 261, 281, 294, 296, 298, 306, 322, 326, 326, 522, 530, 532, 540, 556, 557, 575, 582, 583, 600, 622, 629, 630, 631, 634, 643, 654, 670, 685, 705, 735, 742, 763, 768], "ζ = 1/2": [116, 116, 140, 140, 144, 144, 146, 146, 170, 170, 172, 172, 174, 174, 202, 202, 212, 212, 229, 229, 283, 283, 295, 295, 301, 301, 303, 303, 329, 329, 521, 521, 546, 546, 563, 563, 564, 564, 588, 588, 620, 620, 632, 632, 633, 633, 644, 644, 677, 677, 765, 765, 768, 768]}, "(0, 0, ζ)": {"ζ = 0": [-124, 0, 0, 0, 129, 129, 136, 167, 167, 168, 168, 172, 203, 215, 215, 224, 224, 239, 266, 266, 275, 276, 276, 276, 297, 301, 313, 313, 315, 318, 525, 525, 536, 536, 555, 560, 572, 575, 580, 580, 625, 625, 630, 630, 630, 631, 645, 645, 650, 671, 757, 766, 768, 771], "ζ = 1/4*": [-111, 34, 34, 75, 93, 106, 106, 166, 166, 188, 188, 196, 207, 216, 216, 223, 223, 224, 234, 246, 246, 282, 290, 290, 297, 300, 312, 312, 319, 340, 528, 528, 537, 537, 554, 558, 572, 575, 577, 577, 618, 618, 630, 635, 635, 641, 645, 645, 646, 668, 758, 764, 769, 772], "ζ = 1/2": [-60, -60, 67, 67, 72, 72, 147, 147, 166, 166, 214, 214, 215, 215, 220, 220, 223, 223, 223, 223, 245, 245, 299, 299, 299, 299, 309, 309, 342, 342, 534, 534, 535, 535, 556, 556, 573, 573, 575, 575, 614, 614, 638, 638, 638, 638, 646, 646, 656, 656, 761, 761, 771, 771]}}, "density_of_states": {"bin_width_cm-1": 40, "percent_of_modes": [0, 1, 4, 6, 11, 13, 7, 8, 4, 0, 0, 0, 0, 10, 9, 8, 8, 2, 5, 3], "percent_imaginary": 0.7}, "mean_frequency_cm-1": null, "zero_point_energy_meV_per_atom": null, "vibrational_entropy_J_per_K_mol_atoms": null, "isochoric_heat_capacity_J_per_K_mol_atoms": null}, "ground_state": {"method": "r²SCAN", "program": "our DFT code", "energy_above_hull_meV_per_atom": 4, "magnetic_order": "none"}, "notes_on_the_results": {"notes": ["With so small a gap the electrons are smeared by 0.15 eV, as a metal's are, which can put some of them across it.", "The band gap in r²SCAN is too small for Born charges, so the LO–TO splitting is left out near Γ, and the top of each band of modes may be too low. So may the highest frequency, and any gap between the bands may be too wide or not be real.", "There are imaginary modes at 3 of the 8 wavevectors that were calculated. The lowest calculated mode is 124i cm⁻¹ at Γ. It has 100% of its kinetic energy on O, and moves the atoms mostly perpendicular to c. O moves furthest. So the crystal, as calculated, would distort at 0 K, unless zero-point motion prevents it. Heat can make such a structure stable, which harmonic phonons can't show.", "The sums over the modes don't count as values, since they need every mode to be real. With every imaginary mode, which is 0.7% of all, taken as a real one of the same size, the sums over the zone give a mean frequency of 398 cm⁻¹, a zero-point energy of 74.0 meV per atom, and at 298 K an entropy of 17.4 and a heat capacity of 18.0 J/(K·mol of atoms). The lowest gap in the spectrum runs from 358 to 521 cm⁻¹.", "It's calculated as a metal, without LO–TO splitting, so if the real crystal has a gap, the top of each band of modes may be too low.", "The remaining notes are on the crystal's structure and ground state.", "In r²SCAN, a gap as narrow as this crystal's is often half the real one, or less."]}, "run_times": {"this_property": ["Our DFT code, r²SCAN single point, 60 runs: from 12 s (18 atoms, 512 k-points) to 8.4 min (72 atoms, 128 k-points) on 16 vCPUs (Intel Xeon), summing to 3.4 h.", "phonopy, phonon spectrum and thermal properties from given force constants (18 atoms): 2 s on 4 vCPUs (Intel Xeon).", "phonopy, phonon density of states from given force constants (18 atoms): 1 s on 4 vCPUs (Intel Xeon).", "phonopy, phonon dispersion from given force constants (18 atoms): 1 s on 4 vCPUs (Intel Xeon).", "Together these used 55 vCPU-hours."]}}